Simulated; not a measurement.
{"formula": "AlN", "crystal": "AlN", "space_group": "P6_3mc", "property": "how much a point defect lowers the lattice thermal conductivity", "of": {"defect": "Mn between the atoms", "charge": 1, "unpaired_electrons": 0, "masses_amu": {"Mn": 54.9}, "1e20_per_cm3_as_percent_of_the_atoms": 0.1}, "series": ["Defects between the atoms in AlN, at a charge of +1, as scatterers of heat", "Mn between the atoms in AlN, at each charge, as a scatterer of heat", "Mn between the atoms in different crystals, at a charge of +1, as a scatterer of heat"], "method": {"programs": "VASP 6.6.1 for the forces, phono3py 4.13 for three-phonon scattering and the Boltzmann equation, FourPhonon 1.3 for four-phonon scattering, and our own scripts for the sum over the three lowest branches, isotope scattering (by Tamura's formula), relaxations, force constants and T-matrix", "steps": ["The defect's spin and starting structure were taken from a separate search of ours in VASP, among several structures. By that search's energies in r²SCAN, set against HSE06's band edges, this is its stable charge for Fermi levels from 2.61 to 4.68 eV above the valence-band top, in a gap of 5.6 eV.", "It was relaxed in r²SCAN in supercells of 72 and 192 sites, and from r²SCAN's structure in HSE06 and in PBEsol in 72, each at that method's own lattice constants, in a uniform background charge. Since one k-point can distort a defect in the small supercell, r²SCAN relaxed it there with 3 symmetric ones, and the force that one alone then leaves was taken out of the other two methods' relaxations. Its distances and stretching constants are given for the large supercell in r²SCAN, and for the small one in the other two.", "In each of those, force constants were calculated for the guest and its first neighbours, and for any far-moved or spin-bearing atoms and their neighbours, by moves of ±0.02 Å, with symmetry used for equivalent atoms. HSE06 and PBEsol take the change from the small supercell to the large one from r²SCAN. Further out, to about 9 Å, the change in the force constants comes from the defect's strain and the pure crystal's third-order constants.", "Each phonon's rate of scattering is the T-matrix's, which holds to all orders for one defect in an endless crystal (after Mingo and others, 2010). It's averaged over the defect's orientations, multiplied by the concentration, and added to the phonon's other rates. A rate that is given for a frequency is a weighted mean over the phonons within about 12% of it, each scaled to it as the fourth power (or within about 20% and as the square, for the pure crystal's). So near a sharp resonance it can be far from the rate at that very frequency. Mass and bonds interfere, so their separate parts don't add up to the whole. A resonance here is a frequency at which one scattering channel's phase shift rises through an odd multiple of π/2, where that channel scatters as strongly as it can. It may be sharp or very broad, and is counted only if the shift goes on by at least 0.1π before it falls back. The shifts are found with the crystal's spectrum smoothed over about 0.2% of its highest frequency, so a resonance that needs a sharper feature of that spectrum, such as a flat band's edge, isn't counted. In 200 tests on coarser grids of frequencies and wavevectors, 96% gave the same result within 3%. In the others the lowest resonance moved by up to 60%, or was found on only one grid.", "The pure crystal was relaxed in each method, at 0 K and with no thermal expansion. HSE06's was relaxed in r²SCAN with the hybrid's change in the forces and stress added, as found in a supercell of 72 atoms.", "Its harmonic force constants come from moving each atom by ±0.02 Å, in r²SCAN in a supercell of 192 atoms. HSE06's and PBEsol's are those, plus the method's own difference from r²SCAN in 72 atoms. Each supercell has one k-point, away from Γ, and a cutoff of 420 eV. The dipoles' long-range part has VASP's Born charges in PBEsol, and the electronic permittivity in r²SCAN from our DFT code. It's multiplied by 1.01 in HSE06 and 0.92 in PBEsol, as fitted to their distant force constants.", "Its third- and fourth-order constants were fitted to the forces in small, randomly shaken supercells, in r²SCAN and in PBEsol. HSE06 has no fit of its own. It takes r²SCAN's, with the third order multiplied by 0.99, the ratio of the two methods' cubic forces in one shaken supercell.", "The conductivity is the lattice's alone, with three-phonon, four-phonon and natural isotope scattering, and is a mean over directions unless one is named. Relaxation times were summed over a mesh of 10,625 wavevectors, except in the three lowest branches, which our own script summed over 6,000 distinct ones that crowd towards Γ. There the three- and four-phonon rates are interpolated, with the three-phonon ones near Γ calculated on meshes two and four times as fine. For longer waves than were calculated, both are taken to fall as the square of the frequency. What the full solution of the Boltzmann equation adds to the relaxation times' result was taken from a mesh of 2,025 wavevectors, and the tunnelling between branches was added."], "known_error": "This method missed our pass mark against measurements at 300 K. For 11 impurities that give few free carriers, r²SCAN's added thermal resistivity is typically off by a factor of 1.6, either way, where the mark was 1.5. The worst three are off by 2.5 to 3, and the conductivity itself typically by 22%. Of 21 pairs of their samples that differ clearly, 15 are in the right order. A twelfth impurity gave no result. No interstitial is in that check. It's much worse for dopants that give free carriers. For five in Si, 3C-SiC and GaN, the measured added resistivity is typically four times r²SCAN's, and can be far more, probably because the carriers' own scattering is left out. So these values aren't those of a crystal with that many free carriers. The change in the force constants is cut off beyond the nearest atoms, in every method alike. Against r²SCAN's own forces for a frozen sound wave, on ten dopants, that put the bonds' part of the scattering off by about 10% in the middle of the acoustic band, and by a typical factor of 1.5 (2.7 at worst) at the lowest frequencies tested, either way. Against published calculations of 12 defects, r²SCAN's added resistivity is within 40% for nine. For three shallow dopants it's about two to four times smaller than theirs, which we haven't explained."}, "results": {"r²SCAN": {"mean_conductivity_at_300_K_without_free_carriers_W_per_m_K": {"pure": 339, "1e17 per cm³": 339, "1e18 per cm³": 335, "1e19 per cm³": 304, "1e20 per cm³": 178, "1e21 per cm³": 56.4}, "defects_per_cm3_that_lower_it_by": {"a tenth": 9.6e+18, "half": 1.1e+20}, "with_1e20_defects_per_cm3": {"fall_at_300_K_percent": 48, "added_thermal_resistivity_at_300_K_m_K_per_kW": 2.7, "conductivity_at_300_K_with_part_of_the_scattering_W_per_m_K": {"the change of the bonds alone, as if the guest had no mass": 237}, "other_conductivities_W_per_m_K": {"across c, at 300 K": {"pure": 347, "with_defects": 181}, "along c, at 300 K": {"pure": 324, "with_defects": 172}, "at 200 K": {"pure": 724, "with_defects": 260}, "at 400 K": {"pure": 219, "with_defects": 136}, "at 600 K": {"pure": 129, "with_defects": 94.2}, "with boundaries that limit free paths to 20 nm, at 300 K": {"pure": 36.8, "with_defects": 29.1}, "with boundaries that limit free paths to 100 nm, at 300 K": {"pure": 103, "with_defects": 63.3}, "with boundaries that limit free paths to 1000 nm, at 300 K": {"pure": 227, "with_defects": 114}}, "below_which_half_of_the_heat_is_carried_by_relaxation_times_at_300_K": {"frequency_THz": {"pure": 5.4}, "free_path_nm": {"pure": 280}}, "mean_scattering_rates_of_phonons_at_300_K_per_ns": {"2 THz": {"by_the_defects": 0.64, "by_their_bonds_alone": 0.14, "in_the_pure_crystal": 3.2}, "3 THz": {"by_the_defects": 3.4, "by_their_bonds_alone": 0.65, "in_the_pure_crystal": 7.0}, "4 THz": {"by_the_defects": 11, "by_their_bonds_alone": 1.9}, "6 THz": {"by_the_defects": 53, "in_the_pure_crystal": 32}, "8 THz": {"by_their_bonds_alone": 81, "in_the_pure_crystal": 63}, "12 THz": {"by_their_bonds_alone": 90, "in_the_pure_crystal": 150}}}, "lowest_resonance": {"frequency_THz": 8.2}, "the_guest's_neighbours": [{"to": "3 N", "distance_Å": 2.11, "stretching_constant_eV_per_Å2": 8.2}, {"to": "3 Al", "distance_Å": 2.18, "stretching_constant_eV_per_Å2": 11.3}, {"to": "3 N", "distance_Å": 2.22, "stretching_constant_eV_per_Å2": 3.9}, {"to": "3 Al", "distance_Å": 2.5, "stretching_constant_eV_per_Å2": 2.7}], "principal_stiffnesses_against_moving_that_atom_alone_eV_per_Å2": {"Mn": [18.3, 32.6, 32.6]}}, "HSE06": {"mean_conductivity_at_300_K_without_free_carriers_W_per_m_K": {"pure": 334, "1e17 per cm³": 334, "1e18 per cm³": 330, "1e19 per cm³": 300, "1e20 per cm³": 175, "1e21 per cm³": 55.5}, "defects_per_cm3_that_lower_it_by": {"a tenth": 9.7e+18, "half": 1.1e+20}, "with_1e20_defects_per_cm3": {"fall_at_300_K_percent": 48, "added_thermal_resistivity_at_300_K_m_K_per_kW": 2.7, "conductivity_at_300_K_with_part_of_the_scattering_W_per_m_K": {"the change of the bonds alone, as if the guest had no mass": 233}, "other_conductivities_W_per_m_K": {"across c, at 300 K": {"pure": 342, "with_defects": 178}, "along c, at 300 K": {"pure": 320, "with_defects": 169}, "at 200 K": {"pure": 712, "with_defects": 255}, "at 400 K": {"pure": 216, "with_defects": 135}, "at 600 K": {"pure": 127, "with_defects": 93.2}, "with boundaries that limit free paths to 20 nm, at 300 K": {"pure": 36.8, "with_defects": 29.0}, "with boundaries that limit free paths to 100 nm, at 300 K": {"pure": 102, "with_defects": 62.9}, "with boundaries that limit free paths to 1000 nm, at 300 K": {"pure": 224, "with_defects": 113}}, "below_which_half_of_the_heat_is_carried_by_relaxation_times_at_300_K": {"frequency_THz": {"pure": 5.3}, "free_path_nm": {"pure": 280}}, "mean_scattering_rates_of_phonons_at_300_K_per_ns": {"2 THz": {"in_the_pure_crystal": 3.3}, "3 THz": {"in_the_pure_crystal": 7.1}, "4 THz": {"in_the_pure_crystal": 14}, "6 THz": {"in_the_pure_crystal": 32}, "8 THz": {"in_the_pure_crystal": 65}, "12 THz": {"in_the_pure_crystal": 150}}}, "lowest_resonance": {"frequency_THz": 8.4}, "the_guest's_neighbours": [{"to": "3 N", "distance_Å": 2.11, "stretching_constant_eV_per_Å2": 8.4}, {"to": "3 Al", "distance_Å": 2.17, "stretching_constant_eV_per_Å2": 11.6}, {"to": "3 N", "distance_Å": 2.22, "stretching_constant_eV_per_Å2": 4.0}], "principal_stiffnesses_against_moving_that_atom_alone_eV_per_Å2": {"Mn": [19.4, 32.3, 32.3]}}, "PBEsol": {"mean_conductivity_at_300_K_without_free_carriers_W_per_m_K": {"pure": 308, "1e17 per cm³": 308, "1e18 per cm³": 305, "1e19 per cm³": 277, "1e20 per cm³": 162, "1e21 per cm³": 50.9}, "defects_per_cm3_that_lower_it_by": {"a tenth": 9.9e+18, "half": 1.1e+20}, "with_1e20_defects_per_cm3": {"fall_at_300_K_percent": 47, "added_thermal_resistivity_at_300_K_m_K_per_kW": 2.9, "conductivity_at_300_K_with_part_of_the_scattering_W_per_m_K": {"the change of the bonds alone, as if the guest had no mass": 211}, "other_conductivities_W_per_m_K": {"across c, at 300 K": {"pure": 314, "with_defects": 164}, "along c, at 300 K": {"pure": 297, "with_defects": 159}, "at 200 K": {"pure": 644, "with_defects": 232}, "at 400 K": {"pure": 201, "with_defects": 126}, "at 600 K": {"pure": 118, "with_defects": 87.0}, "with boundaries that limit free paths to 20 nm, at 300 K": {"pure": 35.5, "with_defects": 28.2}, "with boundaries that limit free paths to 100 nm, at 300 K": {"pure": 97.6, "with_defects": 60.8}, "with boundaries that limit free paths to 1000 nm, at 300 K": {"pure": 211, "with_defects": 108}}, "below_which_half_of_the_heat_is_carried_by_relaxation_times_at_300_K": {"frequency_THz": {"pure": 5.2}, "free_path_nm": {"pure": 260}}, "mean_scattering_rates_of_phonons_at_300_K_per_ns": {"2 THz": {"in_the_pure_crystal": 3.7}, "3 THz": {"in_the_pure_crystal": 7.8}, "4 THz": {"in_the_pure_crystal": 15}, "6 THz": {"in_the_pure_crystal": 36}, "8 THz": {"in_the_pure_crystal": 70}, "12 THz": {"in_the_pure_crystal": 180}}}, "lowest_resonance": {"frequency_THz": 8.0}, "the_guest's_neighbours": [{"to": "3 N", "distance_Å": 2.1, "stretching_constant_eV_per_Å2": 7.7}, {"to": "3 Al", "distance_Å": 2.19, "stretching_constant_eV_per_Å2": 11.0}, {"to": "3 N", "distance_Å": 2.22, "stretching_constant_eV_per_Å2": 3.1}, {"to": "3 Al", "distance_Å": 2.49, "stretching_constant_eV_per_Å2": 2.8}], "principal_stiffnesses_against_moving_that_atom_alone_eV_per_Å2": {"Mn": [17.6, 31.3, 31.3]}}}, "structure": {"host": {"cell_in_Å": {"r²SCAN": {"a": 3.105, "c": 4.976}, "HSE06": {"a": 3.104, "c": 4.975}, "PBEsol": {"a": 3.113, "c": 4.982}}, "sites_in_r²SCAN": [["Al", "2b", 0.3333, 0.6667, 0.0017], ["N", "2b", 0.3333, 0.6667, 0.3833]], "starting_structure": "a measured one from the Crystallography Open Database"}, "the_guest's_place_in_r²SCAN_as_fractions_of_the_cell": [0.0, 0.0, 0.164], "nearby_atoms_in_r²SCAN_in_Å_from_the_guest_with_x_along_a_and_y_in_the_plane_of_a_and_b": [["Mn", 0.0, 0.0, 0.0], ["N", 0.0, 1.83, 1.07], ["N", 1.58, -0.91, 1.07], ["N", -1.58, -0.91, 1.07], ["Al", 0.0, 1.99, -0.89], ["Al", 1.72, -1.0, -0.89], ["Al", -1.72, -1.0, -0.89], ["N", 1.53, 0.88, -1.35], ["N", -1.53, 0.88, -1.35], ["N", 0.0, -1.76, -1.35], ["Al", 1.58, 0.91, 1.71], ["Al", -1.58, 0.91, 1.71], ["Al", 0.0, -1.83, 1.71]]}, "notes": {"on all the methods": ["These values are for this defect alone, spread at random, with no clusters or precipitates. The higher concentrations may be far more than the crystal can dissolve.", "A charged defect comes with free carriers or with other defects that balance its charge, and their own scattering is left out, as is any heat that carriers conduct. For a shallow dopant, the free carriers can scatter more than the dopant does.", "The charge's pull on the ions is included only within the supercell. In 16 tests in r²SCAN, carrying it on to 11 Å by Coulomb's law typically raised the added resistivity by about 10% (from −4 to +21%), so it's probably a little low here, unless other charges screen that pull. The rates at the lowest frequencies typically rose by half, and at most nearly threefold, while some others fell. In 56 more tests it moved the lowest resonance by over 10% in about a tenth, and at most by a factor of two.", "Spin–orbit coupling is left out.", "In r²SCAN, the added resistivity at 1e20 per cm³ changes by 1.6% without the finest mesh of wavevectors, by relaxation times.", "The pure crystal's own force constants and scattering rates were calculated once beforehand, in 203 core-hours, which the runs below leave out.", "VASP prints its BRMIX warning once in a charged cell's first, rough run, since that starts from neutral atoms' density. That one is harmless."]}, "run_times": ["r²SCAN relaxation in VASP, 2 runs (73 to 193 atoms): 737 to 1,604 s each on 32 vCPUs (AMD EPYC).", "r²SCAN relaxation in VASP (73 atoms): 284 s on 16 vCPUs (AMD EPYC).", "r²SCAN force constants in VASP (73 atoms): 1,993 s on 16 vCPUs (AMD EPYC).", "the change in the force constants, and the supercell's stability, 4 runs: 2 s each on 4 vCPUs (AMD EPYC, Intel Xeon).", "r²SCAN force constants in VASP, 3 runs (193 atoms): 1,016 to 2,055 s each on 32 vCPUs (AMD EPYC, Intel Xeon).", "the T-matrix, and the Boltzmann equation in phono3py, 3 runs: 215 to 305 s each on 16 vCPUs (AMD EPYC, Intel Xeon).", "the scattering's phase shifts, for any resonances, 3 runs: 60 to 100 s each on 16 vCPUs (AMD EPYC, Intel Xeon).", "HSE06 relaxation in VASP (73 atoms): 484 s on 16 vCPUs (AMD EPYC).", "HSE06 force constants in VASP (73 atoms): 2,965 s on 16 vCPUs (Intel Xeon).", "PBEsol relaxation in VASP (73 atoms): 83 s on 16 vCPUs (AMD EPYC).", "PBEsol force constants in VASP (73 atoms): 603 s on 16 vCPUs (AMD EPYC)."]}